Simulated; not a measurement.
{"series": "Guests put into the same voids of amorphous Ir₄₅Ta₅₅, in which only the guest changes", "guest": "Rh", "host": "amorphous Ir₄₅Ta₅₅", "what": "One extra Rh atom, put in turn into each cell's roomiest void and the roomiest that lies 4.5 Å or more from that, and the lowest way that was found out of the place in which it comes to rest. That can be the site of a host atom, which it has pushed away. These are single hops, often uphill or with neighbours moving too, and not a path across the film.", "method": "Plane-wave PAW DFT in our DFT code, in neutral cells at the host's own lattice, with a Gaussian smearing of 0.1 eV and no vibrational terms. r²SCAN relaxed the atoms to about 0.025 eV/Å, and ran climbing-image elastic bands to 0.06, at the one k-point (¼, ¼, ¼) and without the program's default test that a top has only one unstable direction. Its energies are single points with a search for lower electronic states, on a shifted 2×2×2 mesh, with a smooth cutoff centred on 570 eV, and are extrapolated to no smearing. PBEsol and RPBE have the same structures, scaled to the host's volume in that functional, with no relaxation or search of their own, so a very low barrier can come out negative. They start from r²SCAN's state, or for a foreign guest from V to Ni afresh, with a moment on it.", "search": "The learned potential PET-MAD-S 1.6 let the guest fall, up to six times, to any lower state that it found within 2 Å or behind a barrier under 0.3 eV. It then pulled it in up to 16 directions until it rested in a well 2 Å or more away, and relaxed up to six of those paths. r²SCAN ran up to four of the lowest. From r²SCAN's start, another learned potential then made bands to up to 32 points around the guest, and r²SCAN ran up to three of the lowest. Where r²SCAN met a lower start, both searches proposed again from there, for up to six rounds in all. r²SCAN's lowest band from the last start that moves the guest 1.8 Å or more is given, with any that ends in a well preferred. In 1 of the voids a like guest's result pointed to a much lower path or site, so its path, or its whole structure with this guest in its place, was tried too, with more rounds from any lower start. ", "definitions": "The solution energy is the cell's with the guest, less the host's and that of an atom of the guest's element. Where the host relaxed to a lower state once the guest was taken out, that state is the reference (host_settled_by_eV). The barrier is the path's top over its start, and the top over the element is the sum of those two. Any settling of the glass along the path counts in its top and end. An element's reference is its crystal, relaxed in each functional: face-centred cubic Rh. A rate is (kT/h) exp(−barrier/kT), with that prefactor assumed, for a guest that is already at the start. It ignores the hop back, and so is no rate of diffusion. Neighbours lie within 0.45 Å of the sum of the two covalent radii. Charges and volumes are Bader's, and are null where the program warned of unstable basins at or beside the guest, and for Be, whose charges proved erratic. Moments are Hirshfeld's, and in a host that is otherwise no magnet a small one on the cell alone may be an artefact. atoms_near lists those within 3.6 Å of the guest, by their x, y and z from it in Å. band is at the one k-point, and gives each image's distance of the guest from its start in Å, and its energy in eV. Of the other bands, an unfinished one was usually stopped as too high, so its top is no saddle, and one to no well ends under 0.05 eV below its top. band's_warnings are the program's own codes. estimated_change_at_a_relaxed_volume_eV comes from the pressures and the bulk modulus, and isn't included in any value.", "lab_check": "This missed its check. In 16 scored cases in glasses of metals alone, the main method's mean barrier was on average 48% from the measured activation energy of diffusion (Hahn et al., 1987; Dörner and Mehrer, 1991; Sharma et al., 1994; Faupel et al., 2003; Rigoni et al., 2024), and too low in all, where our mark was 20%. So these single hops' barriers and rates shouldn't be taken for those of long-range diffusion. Changes between guests in one glass were off by a mean of 0.18 eV, or 65% of their measured size, and 8 of the 8 over 0.3 eV had the right sign. Ag's mean barrier in CuZr was 32% over a doubtful measurement that we had set aside beforehand. No solution energy was checked.", "known_errors": "Sites differ, so in nitrides and carbides a case's mean solution energy has a standard error of about 0.24 eV (34% of its typical size), and its mean barrier one of 0.23 eV (18%). In other hosts those are 0.16 eV (26%) and 0.18 eV (16%). A missed path leaves a barrier too high, and a missed site leaves a solution energy too high and usually its barrier too low. A settling of the glass that no run exposed counts as binding, and leaves a solution energy too low. The later rounds of the search lowered the first round's top by over 0.1 eV in 161 of 791 voids. In 5% of hops the motion across the top is chiefly the host's, so the barrier of the guest's own step may differ. In 15 cases, a search twice as hard from another seed moved 90 solution energies by a mean of 0.24 eV (31% of their mean size): 22 down and 14 up by over 0.1 eV, and at worst by 2.0. It moved 88 barriers by a mean of 0.29 eV (22% of their mean size): 22 down and 24 up by over 0.1 eV, and at worst by 2.5. It moved those 15 cases' mean barriers by a mean of 0.16 eV (12% of their mean size). Going from the one k-point to the mesh moved 1309 barriers of voids and vacancies by a mean of 0.05 eV (5% of their mean size), and a 3×3×3 mesh then moved 16 voids' barriers by a mean of 0.02 eV (1% of their mean size). VASP's r²SCAN, on the same structures, differed from 23 barriers by a mean of 0.005 eV (0.5% of their mean size). The test of a top's order left 13 voids' barriers unchanged, 12 of them in metallic glasses. Three more, in trial cells of nitrides, gave no comparison, as the repeat found a lower start. No larger cell was tried.", "the_host": {"cells": "3 periodic cells with no surface, chosen from four or five for a low energy and no strong Bragg peak, though so small a cell can be partly ordered or demixed. Learned potentials quenched them from the melt (NEP89, under 1 GPa, at about 40 and 100 K/ps; PET-MAD-S 1.6 at about 70 K/ps). The learned PET-MAD-S 1.6 annealed each briefly and kept whichever of 630 or more local disturbances, swaps of unlike atoms among them, lowered it, and r²SCAN relaxed it to about zero stress. Such a glass can still settle further, and a deposited film can be more porous, less pure or crystalline.", "atoms_in_a_cell": {"Ir": 45, "Ta": 55}, "in_r²SCAN_without_spin": {"density_g_cm3": 18.39, "one_cell's_rough_bulk_modulus_GPa": 260, "states_at_the_Fermi_level_per_eV_and_atom": 0.63, "mean_Bader_charges_e": {"Ir": -1.43, "Ta": 1.17}}}, "over_the_voids": {"solution_energy_eV": {"count": 6, "mean": {"r²SCAN": -0.58, "PBEsol": -0.69, "RPBE": -0.59}, "r²SCAN's_range": [-1.2, -0.04], "r²SCAN's_standard_error": 0.19, "methods'_agreement_beyond_0.05_eV": {"on_each_member's_sign": {"agree": 5, "disagree": 0, "too_close_to_tell": 1}, "on_each_pair's_order": {"agree": 15, "disagree": 0}}}, "barrier_eV": {"count": 6, "mean": {"r²SCAN": 1.34, "PBEsol": 1.38, "RPBE": 1.27}, "r²SCAN's_range": [0.46, 2.25], "r²SCAN's_standard_error": 0.29, "methods'_agreement_beyond_0.05_eV": {"on_each_member's_sign": {"agree": 6, "disagree": 0}, "on_each_pair's_order": {"agree": 14, "disagree": 0, "too_close_to_tell": 1}}}, "top_over_the_element_eV": {"count": 6, "mean": {"r²SCAN": 0.76, "PBEsol": 0.68, "RPBE": 0.68}, "r²SCAN's_range": [0.34, 1.05], "r²SCAN's_standard_error": 0.13, "methods'_agreement_beyond_0.05_eV": {"on_each_member's_sign": {"agree": 6, "disagree": 0}, "on_each_pair's_order": {"agree": 12, "disagree": 0, "too_close_to_tell": 3}}}}, "voids": [{"cell": 1, "took_the_site_of_a_host_atom": "Ir", "solution_energy_eV": {"r²SCAN": -0.04, "PBEsol": -0.07, "RPBE": -0.04}, "barrier_eV": {"r²SCAN": 0.95, "PBEsol": 0.89, "RPBE": 0.87}, "top_over_the_element_eV": {"r²SCAN": 0.91, "PBEsol": 0.82}, "end_over_start_eV": {"r²SCAN": 0.44, "PBEsol": 0.22, "RPBE": 0.42}, "log10_of_the_hop's_rate_per_s": {"100 °C": {"r²SCAN": 0.1, "PBEsol": 0.9, "RPBE": 1.2, "spread": 1.1}, "400 °C": {"r²SCAN": 6.1, "PBEsol": 6.5, "RPBE": 6.6, "spread": 0.5}}, "in_r²SCAN": {"start's_distance_from_the_void_Å": 1.3, "at_the_start": {"neighbours": {"Ir": {"count": 2, "shortest_Å": 2.65, "mean_Å": 2.89}, "Ta": {"count": 10, "shortest_Å": 2.44, "mean_Å": 2.93}}, "charge_e": -1.18, "volume_Å³": 18.7, "moment_μB": 0.0, "atoms_near": "Ta -0.04 -0.05 2.44; Ta -0.55 -1.74 -1.83; Ir -0.54 1.90 -1.77; Ta 1.73 0.37 -2.06; Ta 2.56 0.59 1.05; Ta -1.09 2.63 0.83; Ta -2.57 0.05 -1.53; Ta -2.11 -2.12 0.69; Ta 0.66 -2.97 0.54; Ir 2.56 -1.65 -0.68; Ta 1.54 2.85 -0.28; Ta -3.12 0.59 1.20"}, "host_atoms_displaced_over_1_Å_at_the_start": {"Ir": 1}, "rise_in_the_cell's_pressure_on_insertion_GPa": 1.95, "estimated_change_at_a_relaxed_volume_eV": {"solution_energy": -0.08, "barrier": -0.02}, "at_the_top": {"neighbours": {"Ir": {"count": 3, "shortest_Å": 2.49, "mean_Å": 2.61}, "Ta": {"count": 6, "shortest_Å": 2.49, "mean_Å": 2.69}}, "charge_e": -1.07, "volume_Å³": 16.7, "moment_μB": 0.0, "atoms_near": "Ir -2.06 1.24 -0.65; Ta 1.77 1.12 1.35; Ta -1.29 0.70 2.01; Ta 0.52 0.65 -2.38; Ir 1.73 -1.64 -0.95; Ta -0.49 -2.55 0.28; Ir 1.00 -1.37 2.21; Ta -1.80 -1.26 -2.00; Ta 0.25 3.04 -0.34"}, "moving_most_across_the_top": "Ta, 2.5 Å from the guest", "at_the_end": {"neighbours": {"Ir": {"count": 4, "shortest_Å": 2.55, "mean_Å": 2.74}, "Ta": {"count": 6, "shortest_Å": 2.58, "mean_Å": 2.77}}, "charge_e": -0.91, "volume_Å³": 17.3, "moment_μB": 0.0}, "jump_Å": 2.04, "neighbours_left_behind": 5, "other_atoms_that_moved_over_1_Å": ["Ir 2.0", "Ta 1.7"], "band": [[0.0, 0.0], [0.5, 0.39], [1.0, 0.75], [1.1, 0.73], [1.4, 0.98], [1.8, 0.65], [2.0, 0.45]], "other_bands'_tops_eV": ["1.95", "2.60 (unfinished)", "2.63 (unfinished)", "2.63 (unfinished)", "5.59 (unfinished)"], "moved_with_spin": false, "rise_in_the_cell's_pressure_from_start_to_top_GPa": 0.28}}, {"cell": 1, "solution_energy_eV": {"r²SCAN": -0.63, "PBEsol": -0.69, "RPBE": -0.58}, "barrier_eV": {"r²SCAN": 1.63, "PBEsol": 1.77, "RPBE": 1.54}, "top_over_the_element_eV": {"r²SCAN": 1.0, "PBEsol": 1.07, "RPBE": 0.96}, "end_over_start_eV": {"r²SCAN": 0.56, "PBEsol": 0.76, "RPBE": 0.62}, "log10_of_the_hop's_rate_per_s": {"100 °C": {"r²SCAN": -9.1, "PBEsol": -11.0, "RPBE": -7.9, "spread": 3.1}, "400 °C": {"r²SCAN": 0.9, "PBEsol": -0.1, "RPBE": 1.6, "spread": 1.7}}, "in_r²SCAN": {"start's_distance_from_the_void_Å": 1.0, "at_the_start": {"neighbours": {"Ir": {"count": 5, "shortest_Å": 2.76, "mean_Å": 2.93}, "Ta": {"count": 7, "shortest_Å": 2.48, "mean_Å": 2.75}}, "charge_e": -1.0, "volume_Å³": 16.6, "moment_μB": 0.0, "atoms_near": "Ta 1.44 0.75 -1.88; Ta 0.35 0.34 2.46; Ta -2.33 -0.43 0.86; Ta 0.09 -2.46 0.75; Ir 1.12 2.48 0.47; Ir 0.24 -1.79 -2.09; Ta -1.70 0.15 -2.28; Ir -1.35 2.10 1.51; Ir -0.86 2.51 -1.33; Ta 2.84 0.66 0.71; Ir -2.14 -2.22 -1.02; Ta 2.62 -1.80 -0.86"}, "host_atoms_displaced_over_1_Å_at_the_start": {}, "rise_in_the_cell's_pressure_on_insertion_GPa": 1.56, "estimated_change_at_a_relaxed_volume_eV": {"solution_energy": -0.05, "barrier": -0.09}, "at_the_top": {"neighbours": {"Ir": {"count": 3, "shortest_Å": 2.66, "mean_Å": 2.83}, "Ta": {"count": 7, "shortest_Å": 2.49, "mean_Å": 2.75}}, "charge_e": -1.17, "volume_Å³": 17.8, "moment_μB": 0.0, "atoms_near": "Ta 1.09 2.06 -0.87; Ta 0.56 -1.25 -2.08; Ta -1.79 1.24 1.25; Ta 1.63 -1.68 1.11; Ta -2.06 -1.54 -0.50; Ir 0.54 0.49 2.56; Ir -0.91 -1.80 2.03; Ir 2.82 -0.29 -0.88; Ta -0.92 1.32 -2.77; Ta 2.71 1.40 1.42; Ir -1.06 3.25 -0.62"}, "moving_most_across_the_top": "Ta, 2.5 Å from the guest", "at_the_end": {"neighbours": {"Ir": {"count": 3, "shortest_Å": 2.71, "mean_Å": 2.74}, "Ta": {"count": 7, "shortest_Å": 2.56, "mean_Å": 2.78}}, "charge_e": -1.03, "volume_Å³": 17.9, "moment_μB": 0.0}, "jump_Å": 2.68, "neighbours_left_behind": 6, "other_atoms_that_moved_over_1_Å": ["Ta 1.7", "Ir 1.5", "Ta 1.1"], "band": [[0.0, 0.0], [0.6, 0.34], [1.1, 0.85], [1.8, 0.91], [2.2, 1.09], [2.6, 1.31], [2.6, 1.55], [2.5, 1.14], [2.7, 0.82], [2.7, 0.64], [2.7, 0.53]], "other_bands'_tops_eV": ["2.06 (unfinished)", "2.08 (unfinished)", "2.38 (unfinished)", "2.52 (unfinished)"], "moved_with_spin": false, "rise_in_the_cell's_pressure_from_start_to_top_GPa": 1.03}}, {"cell": 2, "solution_energy_eV": {"r²SCAN": -1.2, "PBEsol": -1.36, "RPBE": -1.2}, "barrier_eV": {"r²SCAN": 2.25, "PBEsol": 2.27, "RPBE": 2.11}, "top_over_the_element_eV": {"r²SCAN": 1.05, "PBEsol": 0.92, "RPBE": 0.91}, "end_over_start_eV": {"r²SCAN": 1.8, "PBEsol": 2.02, "RPBE": 1.78}, "log10_of_the_hop's_rate_per_s": {"100 °C": {"r²SCAN": -17.5, "PBEsol": -17.8, "RPBE": -15.6, "spread": 2.2}, "400 °C": {"r²SCAN": -3.7, "PBEsol": -3.9, "RPBE": -2.6, "spread": 1.3}}, "in_r²SCAN": {"start's_distance_from_the_void_Å": 0.4, "at_the_start": {"neighbours": {"Ir": {"count": 5, "shortest_Å": 2.56, "mean_Å": 2.69}, "Ta": {"count": 6, "shortest_Å": 2.5, "mean_Å": 2.8}}, "charge_e": -0.73, "volume_Å³": 16.1, "moment_μB": 0.0, "atoms_near": "Ta -0.39 -0.77 -2.34; Ir 1.52 2.06 0.09; Ta -2.10 0.42 1.52; Ir 2.48 -0.51 0.75; Ir -0.27 -1.29 2.34; Ta -0.90 2.38 -0.91; Ir -1.66 -2.16 -0.04; Ir -2.68 0.27 -0.93; Ta 0.94 -2.72 0.56; Ta 2.29 0.28 -1.81; Ta 0.93 1.00 2.79"}, "host_atoms_displaced_over_1_Å_at_the_start": {}, "rise_in_the_cell's_pressure_on_insertion_GPa": 1.54, "estimated_change_at_a_relaxed_volume_eV": {"solution_energy": -0.04, "barrier": -0.03}, "at_the_top": {"neighbours": {"Ir": {"count": 6, "shortest_Å": 2.54, "mean_Å": 2.88}, "Ta": {"count": 5, "shortest_Å": 2.4, "mean_Å": 2.76}}, "charge_e": -0.67, "volume_Å³": 16.2, "moment_μB": 0.0, "atoms_near": "Ta -1.99 -1.15 0.69; Ta -0.26 1.46 -2.01; Ir 2.23 0.90 -0.82; Ta 1.55 -0.14 2.07; Ir 0.20 -2.36 1.49; Ta -0.01 2.74 0.66; Ir -0.78 1.01 2.52; Ir -1.98 -0.79 -1.87; Ir -2.51 1.77 0.43; Ir 2.70 -1.71 -0.11; Ta 0.19 -1.91 -2.91; Ir -1.20 -3.28 -0.88"}, "moving_most_across_the_top": "the guest", "at_the_end": {"neighbours": {"Ir": {"count": 4, "shortest_Å": 2.48, "mean_Å": 2.73}, "Ta": {"count": 5, "shortest_Å": 2.44, "mean_Å": 2.59}}, "charge_e": -0.96, "volume_Å³": 16.5, "moment_μB": 0.0}, "jump_Å": 2.64, "neighbours_left_behind": 7, "other_atoms_that_moved_over_1_Å": [], "band": [[0.0, 0.0], [0.1, 0.14], [0.5, 0.76], [0.9, 1.65], [1.5, 2.21], [1.9, 2.11], [2.0, 2.13], [2.3, 2.14], [2.5, 2.03], [2.6, 1.86], [2.6, 1.76]], "other_bands'_tops_eV": ["2.42 (unfinished)", "2.68 (unfinished)", "2.81 (unfinished)", "2.83 (unfinished)", "3.00 (unfinished)"], "moved_with_spin": false, "rise_in_the_cell's_pressure_from_start_to_top_GPa": 0.51}}, {"cell": 2, "took_the_site_of_a_host_atom": "Ir", "solution_energy_eV": {"r²SCAN": -1.01, "PBEsol": -1.2, "RPBE": -1.03}, "barrier_eV": {"r²SCAN": 1.93, "PBEsol": 1.98, "RPBE": 1.84}, "top_over_the_element_eV": {"r²SCAN": 0.92, "PBEsol": 0.79, "RPBE": 0.81}, "end_over_start_eV": {"r²SCAN": 1.47, "PBEsol": 1.63, "RPBE": 1.48}, "log10_of_the_hop's_rate_per_s": {"100 °C": {"r²SCAN": -13.2, "PBEsol": -13.9, "RPBE": -12.0, "spread": 1.9}, "400 °C": {"r²SCAN": -1.3, "PBEsol": -1.7, "RPBE": -0.6, "spread": 1.1}}, "in_r²SCAN": {"start's_distance_from_the_void_Å": 2.5, "at_the_start": {"neighbours": {"Ir": {"count": 3, "shortest_Å": 2.61, "mean_Å": 2.85}, "Ta": {"count": 8, "shortest_Å": 2.5, "mean_Å": 2.81}}, "charge_e": -1.21, "volume_Å³": 18.0, "moment_μB": 0.0, "atoms_near": "Ta -1.61 -0.89 1.70; Ir -0.76 0.11 -2.50; Ta 0.49 1.58 2.05; Ta 1.31 -1.48 -1.85; Ta 0.99 2.36 -0.97; Ir 0.43 -2.74 0.25; Ta -1.83 2.13 0.31; Ta 1.31 -1.31 2.15; Ta 2.92 0.43 0.56; Ir -3.13 0.12 -0.40; Ta -2.00 -2.46 -0.74; Ir 2.22 0.79 -2.65"}, "host_atoms_displaced_over_1_Å_at_the_start": {"Ir": 2}, "rise_in_the_cell's_pressure_on_insertion_GPa": 1.56, "estimated_change_at_a_relaxed_volume_eV": {"solution_energy": -0.04, "barrier": -0.07}, "at_the_top": {"neighbours": {"Ir": {"count": 2, "shortest_Å": 2.76, "mean_Å": 2.96}, "Ta": {"count": 8, "shortest_Å": 2.41, "mean_Å": 2.79}}, "charge_e": -1.32, "volume_Å³": 19.6, "moment_μB": 0.0, "atoms_near": "Ta 1.02 1.52 1.57; Ta -1.20 -1.43 -1.78; Ta -0.79 -1.05 2.31; Ta 1.98 -0.66 -1.68; Ir -0.16 0.88 -2.61; Ta 0.82 -2.63 0.33; Ta -1.27 2.39 -0.77; Ir -1.86 -2.51 0.51; Ta 1.93 2.30 -1.07; Ta -1.79 1.74 2.08"}, "moving_most_across_the_top": "the guest", "at_the_end": {"neighbours": {"Ir": {"count": 1, "shortest_Å": 2.77, "mean_Å": 2.77}, "Ta": {"count": 9, "shortest_Å": 2.44, "mean_Å": 2.84}}, "charge_e": -1.47, "volume_Å³": 19.8, "moment_μB": 0.0}, "jump_Å": 2.94, "neighbours_left_behind": 7, "other_atoms_that_moved_over_1_Å": ["Ta 1.5", "Ir 1.1"], "band": [[0.0, 0.0], [0.1, 0.06], [0.3, 0.22], [0.7, 0.5], [1.0, 0.83], [1.4, 1.28], [1.9, 1.75], [2.3, 1.99], [2.7, 1.74], [2.9, 1.51]], "other_bands'_tops_eV": ["1.99", "1.99", "2.60 (unfinished)", "2.65 (unfinished)", "4.04 (unfinished)"], "moved_with_spin": false, "rise_in_the_cell's_pressure_from_start_to_top_GPa": 0.98}}, {"cell": 3, "solution_energy_eV": {"r²SCAN": -0.12, "PBEsol": -0.3, "RPBE": -0.21}, "barrier_eV": {"r²SCAN": 0.46, "PBEsol": 0.49, "RPBE": 0.45}, "top_over_the_element_eV": {"r²SCAN": 0.34, "PBEsol": 0.19, "RPBE": 0.25}, "end_over_start_eV": {"r²SCAN": 0.26, "PBEsol": 0.21, "RPBE": 0.27}, "log10_of_the_hop's_rate_per_s": {"100 °C": {"r²SCAN": 6.7, "PBEsol": 6.2, "RPBE": 6.8, "spread": 0.6}, "400 °C": {"r²SCAN": 9.7, "PBEsol": 9.5, "RPBE": 9.8, "spread": 0.3}}, "in_r²SCAN": {"start's_distance_from_the_void_Å": 0.8, "at_the_start": {"neighbours": {"Ir": {"count": 4, "shortest_Å": 2.59, "mean_Å": 2.7}, "Ta": {"count": 6, "shortest_Å": 2.53, "mean_Å": 2.88}}, "charge_e": -0.66, "volume_Å³": 16.9, "moment_μB": 0.0, "atoms_near": "Ta 2.28 0.51 0.96; Ir -0.33 -1.07 -2.34; Ir -2.24 1.41 -0.12; Ta 0.17 2.68 0.02; Ir 1.27 -2.37 0.14; Ir 0.59 -0.49 2.77; Ta -1.45 1.09 2.32; Ta -2.54 -1.31 -0.75; Ta -1.18 -2.14 1.83; Ta 2.34 -0.91 -1.79; Ir 2.24 1.87 -1.51"}, "host_atoms_displaced_over_1_Å_at_the_start": {"Ir": 2}, "rise_in_the_cell's_pressure_on_insertion_GPa": 2.07, "estimated_change_at_a_relaxed_volume_eV": {"solution_energy": -0.08, "barrier": 0.01}, "at_the_top": {"neighbours": {"Ir": {"count": 4, "shortest_Å": 2.62, "mean_Å": 2.76}, "Ta": {"count": 6, "shortest_Å": 2.62, "mean_Å": 2.79}}, "charge_e": -0.83, "volume_Å³": 17.6, "moment_μB": 0.0, "atoms_near": "Ta 0.10 2.45 0.94; Ir -0.23 -2.18 -1.45; Ir -2.29 1.11 0.84; Ta 2.05 0.26 1.75; Ta 2.23 -1.29 -0.99; Ir 2.11 1.64 -0.69; Ta 0.59 0.72 -2.65; Ta -2.16 0.50 -1.86; Ta -2.44 -1.62 0.21; Ir 1.25 -2.30 1.40"}, "moving_most_across_the_top": "the guest", "at_the_end": {"neighbours": {"Ir": {"count": 5, "shortest_Å": 2.54, "mean_Å": 2.75}, "Ta": {"count": 6, "shortest_Å": 2.51, "mean_Å": 2.8}}, "charge_e": -0.79, "volume_Å³": 16.0, "moment_μB": 0.0}, "jump_Å": 2.47, "neighbours_left_behind": 5, "other_atoms_that_moved_over_1_Å": ["Ta 1.3", "Ir 1.1"], "band": [[0.0, 0.0], [0.2, 0.03], [0.9, 0.48], [1.4, 0.34], [1.7, 0.11], [1.8, 0.09], [1.8, -0.15], [1.9, 0.12], [2.3, 0.29], [2.5, 0.25]], "band's_warnings": ["neb_end_point"], "other_bands'_tops_eV": ["0.65 (unfinished)", "1.89 (unfinished)", "2.90 (unfinished)"], "moved_with_spin": false, "rise_in_the_cell's_pressure_from_start_to_top_GPa": -0.16}}, {"cell": 3, "solution_energy_eV": {"PBEsol": -0.54, "RPBE": -0.46}, "barrier_eV": {"PBEsol": 0.86, "RPBE": 0.82}, "top_over_the_element_eV": {"PBEsol": 0.32, "RPBE": 0.35}, "end_over_start_eV": {"PBEsol": 0.64, "RPBE": 0.6}, "log10_of_the_hop's_rate_per_s": {"100 °C": {"r²SCAN": 1.6, "PBEsol": 1.3, "RPBE": 1.9, "spread": 0.6}, "400 °C": {"r²SCAN": 6.9, "PBEsol": 6.7, "RPBE": 7.0, "spread": 0.3}}, "in_r²SCAN": {"start's_distance_from_the_void_Å": 0.1, "at_the_start": {"neighbours": {"Ir": {"count": 4, "shortest_Å": 2.54, "mean_Å": 2.63}, "Ta": {"count": 5, "shortest_Å": 2.55, "mean_Å": 2.62}}, "charge_e": -0.94, "volume_Å³": 16.0, "moment_μB": 0.0, "atoms_near": "Ir -2.00 1.43 0.64; Ir 0.71 -2.14 1.17; Ta -1.37 0.98 -1.91; Ta 0.77 2.42 -0.30; Ta 2.46 0.12 0.78; Ta -0.01 0.50 2.63; Ir -1.64 -1.95 -0.91; Ir 1.63 0.36 -2.14; Ta 0.89 -2.04 -1.58"}, "host_atoms_displaced_over_1_Å_at_the_start": {}, "rise_in_the_cell's_pressure_on_insertion_GPa": 1.99, "estimated_change_at_a_relaxed_volume_eV": {"solution_energy": -0.07, "barrier": 0.0}, "at_the_top": {"neighbours": {"Ir": {"count": 4, "shortest_Å": 2.61, "mean_Å": 2.7}, "Ta": {"count": 7, "shortest_Å": 2.47, "mean_Å": 2.93}}, "charge_e": -0.84, "volume_Å³": 16.8, "moment_μB": 0.0, "atoms_near": "Ta -1.33 1.22 1.69; Ta -0.32 -2.49 0.21; Ir -0.52 2.34 -1.03; Ta 1.71 1.37 1.42; Ir -0.02 -1.52 -2.17; Ir 2.39 -1.35 -0.23; Ir 0.98 -1.26 2.27; Ta -2.05 0.28 -1.98; Ta -3.09 -0.83 0.49; Ta 0.64 1.04 -3.04; Ta -1.54 -1.30 2.89"}, "moving_most_across_the_top": "the guest", "at_the_end": {"neighbours": {"Ir": {"count": 4, "shortest_Å": 2.58, "mean_Å": 2.68}, "Ta": {"count": 7, "shortest_Å": 2.44, "mean_Å": 2.88}}, "charge_e": -0.86, "volume_Å³": 16.2, "moment_μB": 0.0}, "jump_Å": 2.56, "neighbours_left_behind": 4, "other_atoms_that_moved_over_1_Å": [], "band": [[0.0, 0.0], [0.1, 0.06], [0.4, 0.22], [0.8, 0.48], [1.1, 0.45], [1.4, 0.49], [1.7, 0.7], [2.3, 0.88], [2.5, 0.8], [2.5, 0.69], [2.6, 0.64]], "other_bands'_tops_eV": ["0.88", "1.52 (unfinished)", "1.67 (unfinished)", "1.67 (unfinished)", "1.71 (unfinished)"], "moved_with_spin": false, "rise_in_the_cell's_pressure_from_start_to_top_GPa": -0.03}}], "run_times": ["a search for paths on the learned potential PET-MAD-S 1.6 (101 atoms): 4,627 s on 16 vCPUs (AMD EPYC).", "r²SCAN relaxations and elastic bands in our DFT code, for a guest in a void, 6 runs (101 atoms): 2,486 to 4,952 s each on 16 vCPUs (AMD EPYC).", "searches for saddles and their ends with a learned potential, and not DFT, 7 runs (101 atoms): 39 to 130 s each on one shared H100.", "r²SCAN relaxations and elastic bands in our DFT code, for a guest in a void, 6 runs (101 atoms): 75 to 153 s each on one H200.", "searches for lower electronic states, and single points in r²SCAN, PBEsol and RPBE, in our DFT code, 7 runs (100 to 101 atoms): 58 to 170 s each on one H200.", "r²SCAN relaxations and elastic bands in our DFT code, for a guest in a void, 3 runs (101 atoms): 46 to 107 s each on one H100.", "a search for paths on the learned potential PET-MAD-S 1.6 (101 atoms): 1,134 s on 4 vCPUs (AMD EPYC).", "searches for lower electronic states, and single points in r²SCAN, PBEsol and RPBE, in our DFT code, 2 runs (100 to 101 atoms): 60 to 196 s each on one H100.", "r²SCAN relaxation of an element's crystal in our DFT code (1 atoms): 17 s on 8 vCPUs (AMD EPYC).", "PBEsol relaxation of an element's crystal in our DFT code (1 atoms): 13 s on 8 vCPUs (Intel Xeon).", "RPBE relaxation of an element's crystal in our DFT code (1 atoms): 16 s on 8 vCPUs (AMD EPYC)."]}